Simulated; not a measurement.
{"formula": "Cr4O3F9", "space_group": "P1", "property": "a calculation that gave no result", "of": {"calculation": "a fit to the energies of spin orders", "settings": {"transition": "Curie"}}, "method": {"name": "a fit to the energies of spin orders, for the crystal as relaxed in r²SCAN+U (U = 1 eV on Cr)", "program": "The DFT code for the ground state"}, "notes": ["The remaining notes are on the crystal's structure and ground state.", "In our tests on five chlorides and bromides, the gap in r²SCAN with a U was up to 1.5 eV too narrow. We have tested no fluoride, whose gap may be several eV too narrow.", "r²SCAN+U can choose the wrong magnetic order, or give one to a crystal that really has none."], "caution": "The crystal's structure or ground state is in some doubt; see the notes after the results.", "structure": {"cell": {"a": 4.86, "b": 5.187, "c": 8.553, "alpha": 73.17, "beta": 89.48, "gamma": 62.45}, "sites": [["Cr", "1a", 0, 0, 0], ["Cr", "1a", 0.2131, 0.509, 0.7342], ["Cr", "1a", 0.5196, 0.9968, 0.4984], ["Cr", "1a", 0.7719, 0.519, 0.2398], ["O", "1a", 0.0933, 0.2598, 0.8213], ["O", "1a", 0.9428, 0.7658, 0.1816], ["O", "1a", 0.9575, 0.7583, 0.565], ["F", "1a", 0.0191, 0.2515, 0.1231], ["F", "1a", 0.0733, 0.2557, 0.4341], ["F", "1a", 0.4466, 0.7455, 0.6878], ["F", "1a", 0.4489, 0.7519, 0.0546], ["F", "1a", 0.5005, 0.2601, 0.6214], ["F", "1a", 0.5115, 0.7518, 0.3715], ["F", "1a", 0.5718, 0.2722, 0.9274], ["F", "1a", 0.5745, 0.2591, 0.3079], ["F", "1a", 0.9927, 0.7615, 0.8672]], "relaxed_in": "r²SCAN+U (U = 1 eV on Cr)", "starting_structure": "a calculated one from the Alexandria database"}, "ground_state": {"method": "r²SCAN+U", "program": "dft", "energy_above_hull_meV_per_atom": 86, "magnetic_order": "ferromagnetic", "kind_of_order_is_decided_in_this_method": false}, "notes_on_the_results": {"notes": ["The calculation in r²SCAN+U (U = 1 eV on Cr) gave no ordering temperature. The couplings were to be fitted to the energies of collinear orders. 12 runs were made, in cells of up to 32 atoms, of which 4 are left out, for moments that changed their sizes or directions. The k-meshes have 60 to 108 points. That leaves too few to fix the couplings, so there are no values. Spins that turn over or change size with their order don't follow a Heisenberg model.", "The remaining notes are on the crystal's structure and ground state.", "The magnetic order is undecided, since the lowest states are too close to rank with confidence."]}, "run_times": {"this_calculation": ["r²SCAN+U single point, 12 runs (spin-polarised): from 22 s to 85 s (both of those: 16 atoms, 108 k-points) on 16 vCPUs (AMD EPYC), summing to 7.7 min."]}}